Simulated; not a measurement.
{"material": "amorphous Sr₀.₈Hf₀.₂O₁.₂ on GaN", "family": "amorphous insulators on GaN and silicon carbide", "design": {"channel": "GaN", "host": "Sr", "guest": "Hf", "share": 0.2, "nitrogen": 0}, "what": "one periodic stack of amorphous Sr₀.₈Hf₀.₂O₁.₂ and GaN(0001), with two interfaces", "formula": "Ga120Hf10Sr40H18N120O69", "method": "Quenched from the melt with the learned potential PET-MAD, and partly relaxed in r²SCAN with the channel's inner planes held. The barriers use this stack's line-up, HSE06 edges for the channel, and dielectric-dependent PBE0 edges for the vibrating glass. The channel is two mirrored halves, whose backs are capped with hydrogen and face each other across a gap.", "check_against_measurements": {"summary": "Barriers for holes were compared with 18 photoemission values from three groups, mostly of simple oxides on GaN. A change of insulator within one group's values was 0.63 eV off, against 1.03 eV for predicting no change, but among the metal oxides alone it was hardly better than predicting no change. Barriers for electrons failed the same check (1.6 eV off, no better than no change), and oxynitrides, the interface's own dipole and the other properties are unchecked.", "properties": {"barrier for holes": {"bar": "missed, with an error in a change of 0.63 eV, where 0.5 was allowed and predicting no change gives 1.03", "least_change_taken_as_resolved": "0.65 eV"}}, "failed": {"barrier for electrons": "an error in a change of 1.63 eV, against a bar of 0.50 and 1.60 for predicting no change"}}, "known_limit": "Against 12 measured cases on GaN and SiC, ten of this method's conduction edges were within about 0.8 eV, as often high as low. MgO's was about 3 eV too low, and that of an oxide of Al and Ti 1.5 eV too high. So a change in the barrier for electrons between insulators was no better than predicting none.", "caveats": ["By our own rule, a cell is partly crystallised if its cations' strongest Bragg peak is over half a perfect crystal's. Glassy ones have 0.15 to 0.4 of it, and some lie between.", "The hybrid's gaps of these glasses can miss those of real films by about 2 eV either way. Silica's is 9.9 eV against a measured 8.9 (Afanas'ev and Stesmans, 2000), and MgO's barriers on GaN are 2.3 eV for holes and 0.1 for electrons, against a measured 1.2 and 2.8 (Supardan and colleagues, 2019)."], "quench_ps": 13.8, "partly_crystallised": false, "strongest_bragg_peak_of_the_cations": 0.33, "barriers_ev": {"electrons": 1.779, "holes": -0.118}, "r2scan_gap_at_one_k_point_ev": 1.318, "largest_force_left_ev_angstrom": 0.073, "structure_from_learned_potential": {"lattice_angstrom": [[9.567, 5.524, 0.0], [-9.567, 5.524, 0.0], [0.0, 0.0, 51.112]], "sites_fractional": [["Ga", 0.9938, 0.5037, 0.5487], ["Ga", 0.169, 0.8354, 0.5501], ["Ga", 0.0031, 0.0095, 0.5514], ["Ga", 0.1688, 0.3387, 0.55], ["Ga", 0.332, 0.6686, 0.5511], ["Ga", 0.3311, 0.1734, 0.5502], ["Ga", 0.4996, 0.5107, 0.5481], ["Ga", 0.6635, 0.8476, 0.5503], ["Ga", 0.4986, 0.0024, 0.5402], ["Ga", 0.664, 0.3411, 0.5493], ["Ga", 0.8298, 0.6711, 0.5512], ["Ga", 0.8364, 0.1714, 0.54], ["N", 0.1647, 0.667, 0.5368], ["N", 0.3337, 0.0084, 0.5362], ["N", 0.1662, 0.171, 0.5365], ["N", 0.3314, 0.5046, 0.5362], ["N", 0.4949, 0.8343, 0.5349], ["N", 0.4978, 0.3389, 0.5365], ["N", 0.6679, 0.6801, 0.5374], ["N", 0.8363, 0.004, 0.5358], ["N", 0.6675, 0.1732, 0.5364], ["N", 0.828, 0.5047, 0.536], ["N", 0.0003, 0.839, 0.5384], ["N", 0.0019, 0.3398, 0.5357], ["Ga", 0.1673, 0.667, 0.4987], ["Ga", 0.3299, 0.0008, 0.4974], ["Ga", 0.1662, 0.167, 0.4986], ["Ga", 0.3331, 0.5006, 0.4984], ["Ga", 0.4991, 0.83, 0.4971], ["Ga", 0.4989, 0.3339, 0.4984], ["Ga", 0.6676, 0.6682, 0.4989], ["Ga", 0.8342, 0.9972, 0.4974], ["Ga", 0.6668, 0.1694, 0.4962], ["Ga", 0.833, 0.5015, 0.4983], ["Ga", 0.9995, 0.8337, 0.4995], ["Ga", 0.004, 0.3374, 0.4972], ["N", 0.0, 0.5, 0.4856], ["N", 0.1667, 0.8333, 0.4856], ["N", 0.0, 0.0, 0.4856], ["N", 0.1667, 0.3333, 0.4856], ["N", 0.3333, 0.6667, 0.4856], ["N", 0.3333, 0.1667, 0.4856], ["N", 0.5, 0.5, 0.4856], ["N", 0.6667, 0.8333, 0.4856], ["N", 0.5, 0.0, 0.4856], ["N", 0.6667, 0.3333, 0.4856], ["N", 0.8333, 0.6667, 0.4856], ["N", 0.8333, 0.1667, 0.4856], ["Ga", 0.0, 0.5, 0.4473], ["Ga", 0.1667, 0.8333, 0.4473], ["Ga", 0.0, 0.0, 0.4473], ["Ga", 0.1667, 0.3333, 0.4473], ["Ga", 0.3333, 0.6667, 0.4473], ["Ga", 0.3333, 0.1667, 0.4473], ["Ga", 0.5, 0.5, 0.4473], ["Ga", 0.6667, 0.8333, 0.4473], ["Ga", 0.5, 0.0, 0.4473], ["Ga", 0.6667, 0.3333, 0.4473], ["Ga", 0.8333, 0.6667, 0.4473], ["Ga", 0.8333, 0.1667, 0.4473], ["N", 0.1667, 0.6667, 0.4348], ["N", 0.3333, 1.0, 0.4348], ["N", 0.1667, 0.1667, 0.4348], ["N", 0.3333, 0.5, 0.4348], ["N", 0.5, 0.8333, 0.4348], ["N", 0.5, 0.3333, 0.4348], ["N", 0.6667, 0.6667, 0.4348], ["N", 0.8333, 1.0, 0.4348], ["N", 0.6667, 0.1667, 0.4348], ["N", 0.8333, 0.5, 0.4348], ["N", 0.0, 0.8333, 0.4348], ["N", 1.0, 0.3333, 0.4348], ["Ga", 0.1667, 0.6667, 0.3965], ["Ga", 0.3333, 1.0, 0.3965], ["Ga", 0.1667, 0.1667, 0.3965], ["Ga", 0.3333, 0.5, 0.3965], ["Ga", 0.5, 0.8333, 0.3965], ["Ga", 0.5, 0.3333, 0.3965], ["Ga", 0.6667, 0.6667, 0.3965], ["Ga", 0.8333, 1.0, 0.3965], ["Ga", 0.6667, 0.1667, 0.3965], ["Ga", 0.8333, 0.5, 0.3965], ["Ga", 0.0, 0.8333, 0.3965], ["Ga", 1.0, 0.3333, 0.3965], ["N", 0.0, 0.5, 0.384], ["N", 0.1667, 0.8333, 0.384], ["N", 0.0, 0.0, 0.384], ["N", 0.1667, 0.3333, 0.384], ["N", 0.3333, 0.6667, 0.384], ["N", 0.3333, 0.1667, 0.384], ["N", 0.5, 0.5, 0.384], ["N", 0.6667, 0.8333, 0.384], ["N", 0.5, 0.0, 0.384], ["N", 0.6667, 0.3333, 0.384], ["N", 0.8333, 0.6667, 0.384], ["N", 0.8333, 0.1667, 0.384], ["Ga", 0.0, 0.5, 0.3457], ["Ga", 0.1667, 0.8333, 0.3457], ["Ga", 0.0, 0.0, 0.3457], ["Ga", 0.1667, 0.3333, 0.3457], ["Ga", 0.3333, 0.6667, 0.3457], ["Ga", 0.3333, 0.1667, 0.3457], ["Ga", 0.5, 0.5, 0.3457], ["Ga", 0.6667, 0.8333, 0.3457], ["Ga", 0.5, 0.0, 0.3457], ["Ga", 0.6667, 0.3333, 0.3457], ["Ga", 0.8333, 0.6667, 0.3457], ["Ga", 0.8333, 0.1667, 0.3457], ["N", 0.1667, 0.6667, 0.3332], ["N", 0.3333, 1.0, 0.3332], ["N", 0.1667, 0.1667, 0.3332], ["N", 0.3333, 0.5, 0.3332], ["N", 0.5, 0.8333, 0.3332], ["N", 0.5, 0.3333, 0.3332], ["N", 0.6667, 0.6667, 0.3332], ["N", 0.8333, 1.0, 0.3332], ["N", 0.6667, 0.1667, 0.3332], ["N", 0.8333, 0.5, 0.3332], ["N", 0.0, 0.8333, 0.3332], ["N", 1.0, 0.3333, 0.3332], ["H", 0.3333, 1.0, 0.3132], ["H", 0.1667, 0.1667, 0.3132], ["H", 0.3333, 0.5, 0.3132], ["H", 0.5, 0.8333, 0.3132], ["H", 0.6667, 0.6667, 0.3132], ["H", 0.6667, 0.1667, 0.3132], ["H", 0.8333, 0.5, 0.3132], ["H", 0.0, 0.8333, 0.3132], ["H", 1.0, 0.3333, 0.3132], ["Ga", 0.997, 0.4997, 0.0067], ["Ga", 0.1698, 0.8372, 0.9969], ["Ga", 0.9772, 0.9818, 0.0023], ["Ga", 0.1629, 0.3354, 0.9997], ["Ga", 0.338, 0.6653, 0.0073], ["Ga", 0.3278, 0.1749, 0.9974], ["Ga", 0.5066, 0.5012, 0.9986], ["Ga", 0.695, 0.843, 0.0031], ["Ga", 0.5084, 0.997, 0.996], ["Ga", 0.6592, 0.3217, 0.997], ["Ga", 0.8304, 0.6612, 0.9975], ["Ga", 0.8341, 0.1686, 0.9996], ["N", 0.1697, 0.6685, 0.0119], ["N", 0.3384, 0.0049, 0.0093], ["N", 0.1534, 0.1602, 0.0109], ["N", 0.3354, 0.4963, 0.0127], ["N", 0.5098, 0.8308, 0.0115], ["N", 0.4983, 0.3331, 0.0117], ["N", 0.6687, 0.6645, 0.0129], ["N", 0.8356, 0.0122, 0.017], ["N", 0.6651, 0.1614, 0.0122], ["N", 0.827, 0.4925, 0.0123], ["N", 0.0003, 0.8261, 0.0121], ["N", 0.001, 0.3362, 0.0135], ["Ga", 0.1665, 0.6686, 0.052], ["Ga", 0.3351, 0.0019, 0.0488], ["Ga", 0.1651, 0.1652, 0.0501], ["Ga", 0.3341, 0.4972, 0.0515], ["Ga", 0.504, 0.8368, 0.0511], ["Ga", 0.5, 0.3327, 0.0499], ["Ga", 0.6667, 0.6654, 0.0509], ["Ga", 0.8341, 0.0022, 0.0533], ["Ga", 0.6665, 0.1662, 0.05], ["Ga", 0.8295, 0.4985, 0.0509], ["Ga", 0.9999, 0.8316, 0.0504], ["Ga", 0.9995, 0.3312, 0.0517], ["N", 0.0, 0.5, 0.0633], ["N", 0.1667, 0.8333, 0.0633], ["N", 0.0, 0.0, 0.0633], ["N", 0.1667, 0.3333, 0.0633], ["N", 0.3333, 0.6667, 0.0633], ["N", 0.3333, 0.1667, 0.0633], ["N", 0.5, 0.5, 0.0633], ["N", 0.6667, 0.8333, 0.0633], ["N", 0.5, 0.0, 0.0633], ["N", 0.6667, 0.3333, 0.0633], ["N", 0.8333, 0.6667, 0.0633], ["N", 0.8333, 0.1667, 0.0633], ["Ga", 0.0, 0.5, 0.1016], ["Ga", 0.1667, 0.8333, 0.1016], ["Ga", 0.0, 0.0, 0.1016], ["Ga", 0.1667, 0.3333, 0.1016], ["Ga", 0.3333, 0.6667, 0.1016], ["Ga", 0.3333, 0.1667, 0.1016], ["Ga", 0.5, 0.5, 0.1016], ["Ga", 0.6667, 0.8333, 0.1016], ["Ga", 0.5, 0.0, 0.1016], ["Ga", 0.6667, 0.3333, 0.1016], ["Ga", 0.8333, 0.6667, 0.1016], ["Ga", 0.8333, 0.1667, 0.1016], ["N", 0.1667, 0.6667, 0.1142], ["N", 0.3333, 1.0, 0.1142], ["N", 0.1667, 0.1667, 0.1142], ["N", 0.3333, 0.5, 0.1142], ["N", 0.5, 0.8333, 0.1142], ["N", 0.5, 0.3333, 0.1142], ["N", 0.6667, 0.6667, 0.1142], ["N", 0.8333, 1.0, 0.1142], ["N", 0.6667, 0.1667, 0.1142], ["N", 0.8333, 0.5, 0.1142], ["N", 0.0, 0.8333, 0.1142], ["N", 1.0, 0.3333, 0.1142], ["Ga", 0.1667, 0.6667, 0.1524], ["Ga", 0.3333, 1.0, 0.1524], ["Ga", 0.1667, 0.1667, 0.1524], ["Ga", 0.3333, 0.5, 0.1524], ["Ga", 0.5, 0.8333, 0.1524], ["Ga", 0.5, 0.3333, 0.1524], ["Ga", 0.6667, 0.6667, 0.1524], ["Ga", 0.8333, 1.0, 0.1524], ["Ga", 0.6667, 0.1667, 0.1524], ["Ga", 0.8333, 0.5, 0.1524], ["Ga", 0.0, 0.8333, 0.1524], ["Ga", 1.0, 0.3333, 0.1524], ["N", 0.0, 0.5, 0.165], ["N", 0.1667, 0.8333, 0.165], ["N", 0.0, 0.0, 0.165], ["N", 0.1667, 0.3333, 0.165], ["N", 0.3333, 0.6667, 0.165], ["N", 0.3333, 0.1667, 0.165], ["N", 0.5, 0.5, 0.165], ["N", 0.6667, 0.8333, 0.165], ["N", 0.5, 0.0, 0.165], ["N", 0.6667, 0.3333, 0.165], ["N", 0.8333, 0.6667, 0.165], ["N", 0.8333, 0.1667, 0.165], ["Ga", 0.0, 0.5, 0.2033], ["Ga", 0.1667, 0.8333, 0.2033], ["Ga", 0.0, 0.0, 0.2033], ["Ga", 0.1667, 0.3333, 0.2033], ["Ga", 0.3333, 0.6667, 0.2033], ["Ga", 0.3333, 0.1667, 0.2033], ["Ga", 0.5, 0.5, 0.2033], ["Ga", 0.6667, 0.8333, 0.2033], ["Ga", 0.5, 0.0, 0.2033], ["Ga", 0.6667, 0.3333, 0.2033], ["Ga", 0.8333, 0.6667, 0.2033], ["Ga", 0.8333, 0.1667, 0.2033], ["N", 0.1667, 0.6667, 0.2158], ["N", 0.3333, 1.0, 0.2158], ["N", 0.1667, 0.1667, 0.2158], ["N", 0.3333, 0.5, 0.2158], ["N", 0.5, 0.8333, 0.2158], ["N", 0.5, 0.3333, 0.2158], ["N", 0.6667, 0.6667, 0.2158], ["N", 0.8333, 1.0, 0.2158], ["N", 0.6667, 0.1667, 0.2158], ["N", 0.8333, 0.5, 0.2158], ["N", 0.0, 0.8333, 0.2158], ["N", 1.0, 0.3333, 0.2158], ["H", 0.3333, 1.0, 0.2357], ["H", 0.1667, 0.1667, 0.2357], ["H", 0.3333, 0.5, 0.2357], ["H", 0.5, 0.8333, 0.2357], ["H", 0.6667, 0.6667, 0.2357], ["H", 0.6667, 0.1667, 0.2357], ["H", 0.8333, 0.5, 0.2357], ["H", 0.0, 0.8333, 0.2357], ["H", 1.0, 0.3333, 0.2357], ["O", 0.9211, 0.9922, 0.7157], ["Sr", 0.9134, 0.579, 0.7321], ["Sr", 0.9551, 0.0268, 0.7688], ["O", 0.3298, 0.1911, 0.5864], ["O", 0.5755, 0.6858, 0.6724], ["O", 0.8197, 0.3234, 0.6296], ["O", 0.6432, 0.9041, 0.9088], ["O", 0.6895, 0.8687, 0.8571], ["O", 0.9641, 0.5621, 0.9148], ["O", 0.9268, 0.7623, 0.6939], ["O", 0.5037, 0.2077, 0.7093], ["Sr", 0.4436, 0.0272, 0.8123], ["O", 0.9455, 0.944, 0.9124], ["Sr", 0.6662, 0.5969, 0.7772], ["O", 0.0723, 0.4708, 0.7423], ["O", 0.2292, 0.0244, 0.8059], ["O", 0.2717, 0.9, 0.9051], ["O", 0.5771, 0.9575, 0.7218], ["O", 0.3587, 0.8197, 0.8406], ["Sr", 0.8749, 0.4811, 0.8737], ["Hf", 0.823, 0.4883, 0.6098], ["O", 0.3482, 0.3326, 0.6313], ["O", 0.5449, 0.206, 0.9063], ["O", 0.6491, 0.4741, 0.6298], ["Hf", 0.8226, 0.974, 0.8872], ["Sr", 0.6974, 0.7743, 0.7163], ["O", 0.2054, 0.8511, 0.5844], ["Sr", 0.5135, 0.3112, 0.866], ["O", 0.2261, 0.2629, 0.9131], ["Sr", 0.5132, 0.6401, 0.8788], ["O", 0.516, 0.9518, 0.9615], ["O", 0.2976, 0.5432, 0.8548], ["O", 0.262, 0.2148, 0.8499], ["Sr", 0.5425, 0.7858, 0.8177], ["O", 0.0086, 0.4108, 0.8459], ["O", 0.8233, 0.6561, 0.5871], ["Hf", 0.4941, 0.3666, 0.6039], ["Sr", 0.9682, 0.7626, 0.9349], ["O", 0.5039, 0.5165, 0.9625], ["O", 0.9572, 0.475, 0.5835], ["O", 0.1302, 0.0443, 0.6386], ["Sr", 0.7263, 0.223, 0.7147], ["O", 0.6682, 0.0279, 0.8011], ["O", 0.2207, 0.9509, 0.6946], ["Hf", 0.1783, 0.6205, 0.8386], ["O", 0.1785, 0.1134, 0.7388], ["O", 0.3741, 0.581, 0.9226], ["O", 0.4306, 0.8953, 0.7704], ["O", 0.8365, 0.8885, 0.9741], ["Sr", 0.129, 0.7348, 0.6691], ["O", 0.1701, 0.3788, 0.9643], ["Hf", 0.6397, 0.9771, 0.762], ["Sr", 0.7118, 0.1528, 0.9325], ["Sr", 0.0673, 0.7691, 0.7934], ["Sr", 0.5858, 0.7759, 0.947], ["O", 0.643, 0.3302, 0.5853], ["O", 0.0748, 0.8159, 0.7463], ["Sr", 0.366, 0.9946, 0.733], ["Sr", 0.4225, 0.3502, 0.7327], ["O", 0.8699, 0.1684, 0.8887], ["O", 0.8645, 0.1707, 0.9652], ["Sr", 0.3207, 0.4184, 0.8128], ["Sr", 0.3393, 0.4974, 0.6649], ["Sr", 0.5586, 0.898, 0.6714], ["Sr", 0.0686, 0.2622, 0.721], ["Sr", 0.7212, 0.5551, 0.6774], ["O", 0.4059, 0.4936, 0.7692], ["O", 0.0289, 0.6777, 0.8436], ["O", 0.0057, 0.0363, 0.5873], ["O", 0.1927, 0.59, 0.8012], ["O", 0.6241, 0.2698, 0.9631], ["O", 0.2807, 0.3286, 0.6952], ["O", 0.6898, 0.8307, 0.7638], ["O", 0.966, 0.6284, 0.6329], ["O", 0.0377, 0.2447, 0.6339], ["Sr", 0.9345, 0.0319, 0.6656], ["O", 0.6582, 0.9114, 0.5828], ["Sr", 0.9539, 0.3884, 0.7831], ["Sr", 0.031, 0.8459, 0.6093], ["O", 0.5784, 0.5881, 0.8238], ["Sr", 0.4878, 0.9766, 0.8796], ["Hf", 0.1587, 0.1955, 0.6128], ["O", 0.8592, 0.4443, 0.6871], ["Sr", 0.3011, 0.6296, 0.7584], ["O", 0.6706, 0.5531, 0.7278], ["Hf", 0.1004, 0.0671, 0.8248], ["Sr", 0.6737, 0.447, 0.9315], ["Sr", 0.4184, 0.903, 0.604], ["Hf", 0.9371, 0.3658, 0.6621], ["O", 0.1573, 0.337, 0.5852], ["O", 0.8165, 0.1623, 0.7545], ["O", 0.9388, 0.8864, 0.8073], ["Sr", 0.6329, 0.7333, 0.6143], ["O", 0.5066, 0.5199, 0.5842], ["Sr", 0.1279, 0.319, 0.8735], ["O", 0.6742, 0.5453, 0.8838], ["Sr", 0.0242, 0.1187, 0.9466], ["Sr", 0.3363, 0.1684, 0.6729], ["Sr", 0.1557, 0.5273, 0.6105], ["Hf", 0.0653, 0.9295, 0.7177], ["Sr", 0.8089, 0.1608, 0.8373], ["O", 0.6029, 0.1755, 0.8472], ["O", 0.1331, 0.5147, 0.6601], ["Sr", 0.3834, 0.0609, 0.9424], ["O", 0.0654, 0.2008, 0.8056], ["O", 0.8625, 0.5441, 0.7788], ["Sr", 0.8162, 0.7298, 0.8431], ["O", 0.2988, 0.2079, 0.9627], ["O", 0.3557, 0.6824, 0.5861], ["O", 0.8049, 0.6117, 0.964], ["O", 0.3569, 0.8265, 0.6458], ["O", 0.7343, 0.9538, 0.6382], ["Hf", 0.3225, 0.4012, 0.942], ["Sr", 0.206, 0.6809, 0.9265], ["Sr", 0.8283, 0.1274, 0.6062], ["O", 0.892, 0.2066, 0.685], ["O", 0.9826, 0.0066, 0.8594], ["O", 0.1712, 0.828, 0.9616], ["Sr", 0.1746, 0.0379, 0.8883]]}, "structure_after_r2scan": {"lattice_angstrom": [[9.567, 5.524, 0.0], [-9.567, 5.524, 0.0], [0.0, 0.0, 51.112]], "sites_fractional": [["Ga", 0.9946, 0.5006, 0.5488], ["Ga", 0.1753, 0.8349, 0.5505], ["Ga", 0.0041, 0.0051, 0.5518], ["Ga", 0.1683, 0.3345, 0.5508], ["Ga", 0.3303, 0.6632, 0.5504], ["Ga", 0.3314, 0.171, 0.5504], ["Ga", 0.4997, 0.5071, 0.5489], ["Ga", 0.6631, 0.8407, 0.5502], ["Ga", 0.4972, 0.999, 0.5416], ["Ga", 0.6641, 0.3384, 0.5495], ["Ga", 0.8321, 0.668, 0.5517], ["Ga", 0.8375, 0.1698, 0.5403], ["N", 0.1646, 0.6648, 0.5365], ["N", 0.335, 0.0079, 0.5358], ["N", 0.1659, 0.1678, 0.5367], ["N", 0.3315, 0.4992, 0.5362], ["N", 0.4952, 0.8321, 0.5351], ["N", 0.4983, 0.3366, 0.5366], ["N", 0.6689, 0.6753, 0.5375], ["N", 0.8366, 0.0014, 0.5362], ["N", 0.6672, 0.1699, 0.5366], ["N", 0.8285, 0.5017, 0.5362], ["N", 0.0033, 0.836, 0.5388], ["N", 0.0031, 0.3375, 0.5356], ["Ga", 0.167, 0.6668, 0.4988], ["Ga", 0.3305, 0.001, 0.4976], ["Ga", 0.1663, 0.1669, 0.499], ["Ga", 0.333, 0.4996, 0.4986], ["Ga", 0.499, 0.8303, 0.4974], ["Ga", 0.4988, 0.3338, 0.4987], ["Ga", 0.6675, 0.6673, 0.4991], ["Ga", 0.8344, 0.997, 0.4978], ["Ga", 0.6662, 0.1689, 0.4967], ["Ga", 0.833, 0.5014, 0.4985], ["Ga", 0.0001, 0.8333, 0.4999], ["Ga", 0.0043, 0.3373, 0.4974], ["N", 0.0, 0.5, 0.4856], ["N", 0.1667, 0.8333, 0.4856], ["N", 0.0, 0.0, 0.4856], ["N", 0.1667, 0.3333, 0.4856], ["N", 0.3333, 0.6667, 0.4856], ["N", 0.3333, 0.1667, 0.4856], ["N", 0.5, 0.5, 0.4856], ["N", 0.6667, 0.8333, 0.4856], ["N", 0.5, 0.0, 0.4856], ["N", 0.6667, 0.3333, 0.4856], ["N", 0.8333, 0.6667, 0.4856], ["N", 0.8333, 0.1667, 0.4856], ["Ga", 0.0, 0.5, 0.4473], ["Ga", 0.1667, 0.8333, 0.4473], ["Ga", 0.0, 0.0, 0.4473], ["Ga", 0.1667, 0.3333, 0.4473], ["Ga", 0.3333, 0.6667, 0.4473], ["Ga", 0.3333, 0.1667, 0.4473], ["Ga", 0.5, 0.5, 0.4473], ["Ga", 0.6667, 0.8333, 0.4473], ["Ga", 0.5, 0.0, 0.4473], ["Ga", 0.6667, 0.3333, 0.4473], ["Ga", 0.8333, 0.6667, 0.4473], ["Ga", 0.8333, 0.1667, 0.4473], ["N", 0.1667, 0.6667, 0.4348], ["N", 0.3333, 1.0, 0.4348], ["N", 0.1667, 0.1667, 0.4348], ["N", 0.3333, 0.5, 0.4348], ["N", 0.5, 0.8333, 0.4348], ["N", 0.5, 0.3333, 0.4348], ["N", 0.6667, 0.6667, 0.4348], ["N", 0.8333, 1.0, 0.4348], ["N", 0.6667, 0.1667, 0.4348], ["N", 0.8333, 0.5, 0.4348], ["N", 0.0, 0.8333, 0.4348], ["N", 1.0, 0.3333, 0.4348], ["Ga", 0.1667, 0.6667, 0.3965], ["Ga", 0.3333, 1.0, 0.3965], ["Ga", 0.1667, 0.1667, 0.3965], ["Ga", 0.3333, 0.5, 0.3965], ["Ga", 0.5, 0.8333, 0.3965], ["Ga", 0.5, 0.3333, 0.3965], ["Ga", 0.6667, 0.6667, 0.3965], ["Ga", 0.8333, 1.0, 0.3965], ["Ga", 0.6667, 0.1667, 0.3965], ["Ga", 0.8333, 0.5, 0.3965], ["Ga", 0.0, 0.8333, 0.3965], ["Ga", 1.0, 0.3333, 0.3965], ["N", 0.0, 0.5, 0.384], ["N", 0.1667, 0.8333, 0.384], ["N", 0.0, 0.0, 0.384], ["N", 0.1667, 0.3333, 0.384], ["N", 0.3333, 0.6667, 0.384], ["N", 0.3333, 0.1667, 0.384], ["N", 0.5, 0.5, 0.384], ["N", 0.6667, 0.8333, 0.384], ["N", 0.5, 0.0, 0.384], ["N", 0.6667, 0.3333, 0.384], ["N", 0.8333, 0.6667, 0.384], ["N", 0.8333, 0.1667, 0.384], ["Ga", 0.0, 0.5, 0.3457], ["Ga", 0.1667, 0.8333, 0.3457], ["Ga", 0.0, 0.0, 0.3457], ["Ga", 0.1667, 0.3333, 0.3457], ["Ga", 0.3333, 0.6667, 0.3457], ["Ga", 0.3333, 0.1667, 0.3457], ["Ga", 0.5, 0.5, 0.3457], ["Ga", 0.6667, 0.8333, 0.3457], ["Ga", 0.5, 0.0, 0.3457], ["Ga", 0.6667, 0.3333, 0.3457], ["Ga", 0.8333, 0.6667, 0.3457], ["Ga", 0.8333, 0.1667, 0.3457], ["N", 0.1667, 0.6667, 0.3332], ["N", 0.3333, 1.0, 0.3332], ["N", 0.1667, 0.1667, 0.3332], ["N", 0.3333, 0.5, 0.3332], ["N", 0.5, 0.8333, 0.3332], ["N", 0.5, 0.3333, 0.3332], ["N", 0.6667, 0.6667, 0.3332], ["N", 0.8333, 1.0, 0.3332], ["N", 0.6667, 0.1667, 0.3332], ["N", 0.8333, 0.5, 0.3332], ["N", 0.0, 0.8333, 0.3332], ["N", 1.0, 0.3333, 0.3332], ["H", 0.3333, 1.0, 0.3132], ["H", 0.1667, 0.1667, 0.3132], ["H", 0.3333, 0.5, 0.3132], ["H", 0.5, 0.8333, 0.3132], ["H", 0.6667, 0.6667, 0.3132], ["H", 0.6667, 0.1667, 0.3132], ["H", 0.8333, 0.5, 0.3132], ["H", 0.0, 0.8333, 0.3132], ["H", 1.0, 0.3333, 0.3132], ["Ga", 0.9969, 0.4987, 0.006], ["Ga", 0.1696, 0.8339, 0.9973], ["Ga", 0.9774, 0.9821, 0.002], ["Ga", 0.1635, 0.3343, 0.9992], ["Ga", 0.3385, 0.665, 0.0069], ["Ga", 0.3278, 0.1711, 0.9973], ["Ga", 0.5061, 0.498, 0.9989], ["Ga", 0.6933, 0.8436, 0.0027], ["Ga", 0.5104, 0.9946, 0.9962], ["Ga", 0.6577, 0.3179, 0.997], ["Ga", 0.8301, 0.6615, 0.9964], ["Ga", 0.8351, 0.1682, 0.9994], ["N", 0.1696, 0.6664, 0.0125], ["N", 0.339, 0.0026, 0.0094], ["N", 0.1543, 0.1599, 0.011], ["N", 0.3355, 0.4956, 0.0126], ["N", 0.5096, 0.8297, 0.0124], ["N", 0.4977, 0.3301, 0.012], ["N", 0.6687, 0.6644, 0.0126], ["N", 0.8359, 0.0116, 0.017], ["N", 0.6663, 0.1602, 0.0125], ["N", 0.8268, 0.4921, 0.0117], ["N", 1.0, 0.8257, 0.0118], ["N", 0.0025, 0.3362, 0.0133], ["Ga", 0.1664, 0.6682, 0.0518], ["Ga", 0.3354, 0.0018, 0.0486], ["Ga", 0.165, 0.1651, 0.0498], ["Ga", 0.334, 0.4972, 0.0512], ["Ga", 0.5039, 0.8364, 0.0511], ["Ga", 0.4999, 0.3322, 0.0498], ["Ga", 0.6668, 0.6656, 0.0505], ["Ga", 0.834, 0.0022, 0.0531], ["Ga", 0.6667, 0.1659, 0.0499], ["Ga", 0.8294, 0.4985, 0.0504], ["Ga", 0.9997, 0.8315, 0.0501], ["Ga", 0.9997, 0.3314, 0.0513], ["N", 0.0, 0.5, 0.0633], ["N", 0.1667, 0.8333, 0.0633], ["N", 0.0, 0.0, 0.0633], ["N", 0.1667, 0.3333, 0.0633], ["N", 0.3333, 0.6667, 0.0633], ["N", 0.3333, 0.1667, 0.0633], ["N", 0.5, 0.5, 0.0633], ["N", 0.6667, 0.8333, 0.0633], ["N", 0.5, 0.0, 0.0633], ["N", 0.6667, 0.3333, 0.0633], ["N", 0.8333, 0.6667, 0.0633], ["N", 0.8333, 0.1667, 0.0633], ["Ga", 0.0, 0.5, 0.1016], ["Ga", 0.1667, 0.8333, 0.1016], ["Ga", 0.0, 0.0, 0.1016], ["Ga", 0.1667, 0.3333, 0.1016], ["Ga", 0.3333, 0.6667, 0.1016], ["Ga", 0.3333, 0.1667, 0.1016], ["Ga", 0.5, 0.5, 0.1016], ["Ga", 0.6667, 0.8333, 0.1016], ["Ga", 0.5, 0.0, 0.1016], ["Ga", 0.6667, 0.3333, 0.1016], ["Ga", 0.8333, 0.6667, 0.1016], ["Ga", 0.8333, 0.1667, 0.1016], ["N", 0.1667, 0.6667, 0.1142], ["N", 0.3333, 1.0, 0.1142], ["N", 0.1667, 0.1667, 0.1142], ["N", 0.3333, 0.5, 0.1142], ["N", 0.5, 0.8333, 0.1142], ["N", 0.5, 0.3333, 0.1142], ["N", 0.6667, 0.6667, 0.1142], ["N", 0.8333, 1.0, 0.1142], ["N", 0.6667, 0.1667, 0.1142], ["N", 0.8333, 0.5, 0.1142], ["N", 0.0, 0.8333, 0.1142], ["N", 1.0, 0.3333, 0.1142], ["Ga", 0.1667, 0.6667, 0.1524], ["Ga", 0.3333, 1.0, 0.1524], ["Ga", 0.1667, 0.1667, 0.1524], ["Ga", 0.3333, 0.5, 0.1524], ["Ga", 0.5, 0.8333, 0.1524], ["Ga", 0.5, 0.3333, 0.1524], ["Ga", 0.6667, 0.6667, 0.1524], ["Ga", 0.8333, 1.0, 0.1524], ["Ga", 0.6667, 0.1667, 0.1524], ["Ga", 0.8333, 0.5, 0.1524], ["Ga", 0.0, 0.8333, 0.1524], ["Ga", 1.0, 0.3333, 0.1524], ["N", 0.0, 0.5, 0.165], ["N", 0.1667, 0.8333, 0.165], ["N", 0.0, 0.0, 0.165], ["N", 0.1667, 0.3333, 0.165], ["N", 0.3333, 0.6667, 0.165], ["N", 0.3333, 0.1667, 0.165], ["N", 0.5, 0.5, 0.165], ["N", 0.6667, 0.8333, 0.165], ["N", 0.5, 0.0, 0.165], ["N", 0.6667, 0.3333, 0.165], ["N", 0.8333, 0.6667, 0.165], ["N", 0.8333, 0.1667, 0.165], ["Ga", 0.0, 0.5, 0.2033], ["Ga", 0.1667, 0.8333, 0.2033], ["Ga", 0.0, 0.0, 0.2033], ["Ga", 0.1667, 0.3333, 0.2033], ["Ga", 0.3333, 0.6667, 0.2033], ["Ga", 0.3333, 0.1667, 0.2033], ["Ga", 0.5, 0.5, 0.2033], ["Ga", 0.6667, 0.8333, 0.2033], ["Ga", 0.5, 0.0, 0.2033], ["Ga", 0.6667, 0.3333, 0.2033], ["Ga", 0.8333, 0.6667, 0.2033], ["Ga", 0.8333, 0.1667, 0.2033], ["N", 0.1667, 0.6667, 0.2158], ["N", 0.3333, 1.0, 0.2158], ["N", 0.1667, 0.1667, 0.2158], ["N", 0.3333, 0.5, 0.2158], ["N", 0.5, 0.8333, 0.2158], ["N", 0.5, 0.3333, 0.2158], ["N", 0.6667, 0.6667, 0.2158], ["N", 0.8333, 1.0, 0.2158], ["N", 0.6667, 0.1667, 0.2158], ["N", 0.8333, 0.5, 0.2158], ["N", 0.0, 0.8333, 0.2158], ["N", 1.0, 0.3333, 0.2158], ["H", 0.3333, 1.0, 0.2357], ["H", 0.1667, 0.1667, 0.2357], ["H", 0.3333, 0.5, 0.2357], ["H", 0.5, 0.8333, 0.2357], ["H", 0.6667, 0.6667, 0.2357], ["H", 0.6667, 0.1667, 0.2357], ["H", 0.8333, 0.5, 0.2357], ["H", 0.0, 0.8333, 0.2357], ["H", 1.0, 0.3333, 0.2357], ["O", 0.9398, 0.9768, 0.7123], ["Sr", 0.9156, 0.5561, 0.7329], ["Sr", 0.9659, 0.9911, 0.7679], ["O", 0.3289, 0.1873, 0.5864], ["O", 0.6057, 0.6862, 0.6726], ["O", 0.8175, 0.3116, 0.6288], ["O", 0.6477, 0.8955, 0.9092], ["O", 0.6919, 0.8461, 0.8577], ["O", 0.9608, 0.5336, 0.9169], ["O", 0.9311, 0.7287, 0.6936], ["O", 0.5175, 0.1987, 0.706], ["Sr", 0.4429, 0.9974, 0.8119], ["O", 0.9449, 0.9264, 0.9128], ["Sr", 0.6792, 0.5784, 0.7778], ["O", 0.0836, 0.4544, 0.7417], ["O", 0.2294, 0.9945, 0.8052], ["O", 0.2617, 0.8751, 0.9066], ["O", 0.5881, 0.9431, 0.7217], ["O", 0.365, 0.7904, 0.8409], ["Sr", 0.8853, 0.4618, 0.874], ["Hf", 0.8261, 0.4789, 0.6099], ["O", 0.345, 0.3232, 0.6317], ["O", 0.5398, 0.1833, 0.9064], ["O", 0.6539, 0.4709, 0.6296], ["Hf", 0.8247, 0.9572, 0.8873], ["Sr", 0.7145, 0.7556, 0.7166], ["O", 0.2318, 0.8565, 0.584], ["Sr", 0.521, 0.2897, 0.8654], ["O", 0.226, 0.248, 0.9131], ["Sr", 0.5145, 0.6133, 0.8771], ["O", 0.52, 0.942, 0.9624], ["O", 0.2984, 0.5119, 0.8537], ["O", 0.2691, 0.1882, 0.8497], ["Sr", 0.5531, 0.7653, 0.8172], ["O", 0.0098, 0.386, 0.8449], ["O", 0.8307, 0.6543, 0.5875], ["Hf", 0.4937, 0.359, 0.6047], ["Sr", 0.9814, 0.7493, 0.9327], ["O", 0.5032, 0.5034, 0.963], ["O", 0.9591, 0.4677, 0.5832], ["O", 0.1286, 0.0316, 0.6393], ["Sr", 0.7366, 0.2048, 0.7148], ["O", 0.6721, 0.0072, 0.8007], ["O", 0.2308, 0.9052, 0.6952], ["Hf", 0.1833, 0.594, 0.838], ["O", 0.2112, 0.0916, 0.7316], ["O", 0.381, 0.5664, 0.9218], ["O", 0.4369, 0.8749, 0.7693], ["O", 0.8349, 0.8894, 0.9742], ["Sr", 0.1196, 0.688, 0.6706], ["O", 0.175, 0.3756, 0.9637], ["Hf", 0.6491, 0.9585, 0.7617], ["Sr", 0.7105, 0.1371, 0.9316], ["Sr", 0.0654, 0.7392, 0.7939], ["Sr", 0.6, 0.759, 0.946], ["O", 0.6432, 0.3251, 0.5853], ["O", 0.0243, 0.8001, 0.7491], ["Sr", 0.3844, 0.9896, 0.7317], ["Sr", 0.4354, 0.3386, 0.733], ["O", 0.8768, 0.1528, 0.8901], ["O", 0.868, 0.1721, 0.9652], ["Sr", 0.3309, 0.3936, 0.8129], ["Sr", 0.3579, 0.5053, 0.6642], ["Sr", 0.5532, 0.8765, 0.6726], ["Sr", 0.079, 0.2479, 0.719], ["Sr", 0.7147, 0.517, 0.679], ["O", 0.4198, 0.4759, 0.7702], ["O", 0.037, 0.6545, 0.8443], ["O", 0.0066, 0.0219, 0.5878], ["O", 0.1969, 0.5684, 0.8005], ["O", 0.6211, 0.2598, 0.9635], ["O", 0.3044, 0.3415, 0.6964], ["O", 0.6984, 0.8116, 0.7638], ["O", 0.981, 0.618, 0.6311], ["O", 0.0212, 0.2163, 0.6339], ["Sr", 0.9157, 0.9984, 0.664], ["O", 0.6555, 0.8922, 0.5832], ["Sr", 0.9662, 0.3606, 0.7826], ["Sr", 0.0497, 0.8382, 0.6092], ["O", 0.5854, 0.5656, 0.8258], ["Sr", 0.4803, 0.9482, 0.8798], ["Hf", 0.1555, 0.1829, 0.6136], ["O", 0.8684, 0.4214, 0.6864], ["Sr", 0.3126, 0.61, 0.7584], ["O", 0.6789, 0.531, 0.7286], ["Hf", 0.1057, 0.0422, 0.8246], ["Sr", 0.6872, 0.4362, 0.9308], ["Sr", 0.4342, 0.8714, 0.6063], ["Hf", 0.9342, 0.331, 0.661], ["O", 0.1487, 0.3227, 0.5859], ["O", 0.8299, 0.1382, 0.7538], ["O", 0.9408, 0.8604, 0.8087], ["Sr", 0.6515, 0.7218, 0.616], ["O", 0.5099, 0.5133, 0.5848], ["Sr", 0.1271, 0.2904, 0.8719], ["O", 0.6858, 0.5254, 0.8841], ["Sr", 0.0188, 0.1123, 0.9448], ["Sr", 0.3221, 0.1505, 0.6769], ["Sr", 0.1577, 0.521, 0.6121], ["Hf", 0.0686, 0.8999, 0.7157], ["Sr", 0.806, 0.1379, 0.8372], ["O", 0.5974, 0.1419, 0.8478], ["O", 0.1285, 0.4754, 0.6611], ["Sr", 0.3821, 0.0454, 0.9426], ["O", 0.0789, 0.1757, 0.8041], ["O", 0.8658, 0.5115, 0.7791], ["Sr", 0.8208, 0.7079, 0.8448], ["O", 0.2959, 0.1948, 0.9626], ["O", 0.3481, 0.6615, 0.5849], ["O", 0.8067, 0.6172, 0.9626], ["O", 0.3528, 0.7486, 0.6453], ["O", 0.7128, 0.9453, 0.637], ["Hf", 0.3253, 0.3881, 0.9416], ["Sr", 0.2068, 0.6559, 0.9277], ["Sr", 0.823, 0.1153, 0.605], ["O", 0.8884, 0.1763, 0.685], ["O", 0.9872, 0.9962, 0.8597], ["O", 0.1725, 0.8114, 0.9625], ["Sr", 0.1798, 0.0258, 0.8887]]}, "definitions": "The barrier for holes is the channel's valence edge less the insulator's, and that for electrons is the insulator's conduction edge less the channel's. By our own rule, the glass's valence edge passes over one filled level for every 20 anions, which in oxides usually puts it 0.2 to 0.7 eV under the highest, and with nitrogen can put it further. Its conduction edge passes over up to as many empty levels that are spread over fewer than ten atoms.", "run_times": ["r²SCAN and HSE06 on the channel's crystal (4 atoms): 11 s on 16 vCPUs (Intel Xeon).", "melt, quench and vibrations of the glass with PET-MAD, 6 runs (99 atoms): 2,639 to 2,759 s each on 4 vCPUs (AMD EPYC).", "r²SCAN relaxation of the glass in the DFT code, 6 runs (99 atoms): 403 to 711 s each on 16 vCPUs (AMD EPYC).", "levels of the glass in the DFT code, once with HSE06 and twice with dielectric-dependent PBE0, 6 runs (99 atoms): 349 to 619 s each on 16 vCPUs (AMD EPYC).", "melt and quench of the insulator on the channel with PET-MAD, 10 runs (287 atoms): 746 to 2,207 s each on 16 vCPUs (AMD EPYC, Intel Xeon).", "r²SCAN relaxation of the stack in the DFT code, 10 runs (377 atoms): 591 to 1,157 s each on 16 vCPUs (AMD EPYC, Intel Xeon)."]}